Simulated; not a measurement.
{"formula": "BiGaO2S", "space_group": "P4mm", "property": "Raman spectrum", "method": {"name": "harmonic modes at Γ, from force constants, Born charges and Raman tensors by perturbation theory in r²SCAN, with Placzek's formula for a powder's areas at 532 nm and 300 K, off resonance", "program": "The DFT code, with our own scripts for the modes, their symmetries and their areas", "known_error": "In our tests on 40 insulators, half of 110 measured Raman lines were met within 1.4%, and nine in ten within 7%; the line of largest area was the one that is measured strongest in 8 of 10 crystals (whose spectra we took from memory), and no efficiency was set against a measured one."}, "notes": ["Strongest means of largest area. Widths aren't calculated, and a narrow line may stand taller.", "Only a few kinds of bond are examined in naming a mode's motion, so it may also stretch others.", "Polar modes are given at their transverse frequencies, with only the Raman area that is scattered within about 15 cm⁻¹ of those. Their longitudinal and oblique waves scatter at other frequencies, and are left out of the lines, the total and the shares.", "The vibrations are calculated without spin–orbit coupling, which can shift them with such heavy atoms.", "Stability away from Γ wasn't calculated."], "caution": "Some of these results are doubtful; see the notes after them.", "values": {"lines_allowed_by_symmetry": 8, "strongest_line_cm-1": 167, "strongest_line_percent_of_area": 31, "strongest_line_efficiency_1e-9_per_cm_per_sr": 750, "total_efficiency_1e-9_per_cm_per_sr": 2400, "lines": [{"frequency_cm-1": 106, "symmetry": "E", "area_percent_of_strongest": 63, "kinetic_energy_and_motion": "Ga 43%, Bi 38%"}, {"frequency_cm-1": 167, "symmetry": "E", "area_percent_of_strongest": 100, "kinetic_energy_and_motion": "S 75%, Ga 23%"}, {"frequency_cm-1": 204, "symmetry": "A1", "area_percent_of_strongest": 68, "kinetic_energy_and_motion": "Bi 37%, Ga 36%, S 23%"}, {"frequency_cm-1": 305, "symmetry": "E", "area_percent_of_strongest": 11, "kinetic_energy_and_motion": "O 81%; stretches Ga–O"}, {"frequency_cm-1": 327, "symmetry": "B1", "area_percent_of_strongest": 10, "kinetic_energy_and_motion": "O 100%"}, {"frequency_cm-1": 336, "symmetry": "A1", "area_percent_of_strongest": 57, "kinetic_energy_and_motion": "Ga 43%, S 32%, O 25%"}, {"frequency_cm-1": 444, "symmetry": "A1", "area_percent_of_strongest": 4, "kinetic_energy_and_motion": "O 62%, S 36%"}, {"frequency_cm-1": 519, "symmetry": "E", "area_percent_of_strongest": 13, "kinetic_energy_and_motion": "O 99%; stretches Ga–O"}], "optical_modes_by_where_symmetry_allows_them": {"Raman": "B1", "Raman and infrared": "3A1 + 4E"}, "mean_electronic_permittivity": 6.43}, "structure": {"cell": {"a": 3.781, "c": 5.647}, "sites": [["Bi", "1a", 0, 0, 0], ["Ga", "1b", 0.5, 0.5, 0.3658], ["O", "2c", 0.5, 0, 0.246], ["S", "1b", 0.5, 0.5, 0.7605]], "relaxed_in": "r²SCAN", "starting_structure": "a calculated one from the Open Quantum Materials Database"}, "ground_state": {"method": "r²SCAN", "program": "dft", "energy_above_hull_meV_per_atom": 73, "magnetic_order": "none"}, "notes_on_the_results": {"notes": ["The line at 204 cm⁻¹ is 68% as strong as the strongest, so the calculation's error could make them change places.", "With a least direct gap of only 2.74 eV in r²SCAN, the Raman strengths are rough, and in our test a gap of 1.2 eV gave ZnO the wrong strongest line. They grow fast as a gap narrows, so any error in the gap shows in them, and a laser of 2.33 eV that is near the real gap, or above it, gives other strengths, by resonance.", "The remaining notes are on the crystal's structure and ground state.", "Spin–orbit coupling narrows the gap in r²SCAN little, if at all. In our tests on such compounds of Pb, Bi or Po, that gap was typically 20 to 30% narrower than HSE06's, which may itself be too wide."]}, "run_times": {"this_property": ["r²SCAN DFPT Γ-point phonons, permittivity and Born charges with their ground state (5 atoms, 245 k-points, further k-points of its own for the field's response): 53 s on 4 vCPUs (Intel Xeon).", "r²SCAN DFPT Raman tensors and χ⁽²⁾ with their ground state (5 atoms, 144 k-points, 245-point k-mesh for the density and further k-points of its own for the field's response): 28 s on 16 vCPUs (Intel Xeon).", "Together these used 11 vCPU-minutes."]}}